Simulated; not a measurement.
{"formula": "TlNpSnCl6", "space_group": "P-31c", "property": "relaxed structure and formation energy", "method": {"name": "r²SCAN+rVV10", "program": "dft", "known_error": "On compounds of Pa to Cm in our tests, with or without rVV10, it missed over 50 measured formation enthalpies by 0.07 to 0.08 eV per atom and 147 volumes by 2.2% on average."}, "notes": ["A learned potential took the relaxation's first steps, and DFT finished it. No distortion of lower symmetry was looked for, except any that an order of spins or orbitals brings, so the crystal may be unstable against one.", "The values with spin–orbit coupling rest on a further run, with no atom moved and the spins started along c. All the others leave it out. With Pa to Cm we haven't tested the coupling's effect on the formation energy against measurement, and it can differ much between functionals and between programs.", "The hull is built from a list of measured and predicted phases of these elements, in the same method. Most of those were relaxed by a learned potential and then loosely by DFT, which in a few left the potential's cell as it was.", "In our tests the cohesive energies of Th to Cm missed by up to 1 eV per atom.", "Without spin–orbit coupling, which lowers free atoms of Tl, Pb, Bi and Po, the cohesive energy is too high.", "Our list of phases has no other structure of this formula, so none was compared.", "A partly filled 5f shell has several states in r²SCAN, and a calculation can end in one that is up to 0.1 eV per atom above the lowest, with another gap and another ranking of the magnetic orders.", "The moments on neptunium are the spins alone, without the orbital moment, which opposes the spin and is usually as large or larger. The real moments on neptunium, and their order, may be quite different, or they may vanish.", "Neptunium has no stable isotope, so this crystal is radioactive.", "Its gap is called direct or indirect in the zone of the magnetic cell, which is twice as large as the crystal's primitive cell and folds its bands. r²SCAN puts the filled 5f levels of neptunium too high and the empty ones too low, so the real gap may be much wider than r²SCAN's, as it was by 1.5 to 2 eV in our tests of three dioxides.", "With spin–orbit coupling a gap in r²SCAN+rVV10 is usually too narrow, so it needn't be nearer the real one than the gap without.", "r²SCAN+rVV10 can choose the wrong magnetic order, or give one to a crystal that really has none."], "caution": "Some of these results are doubtful; see the notes after them.", "values": {"formation_energy_eV_per_atom": -1.72, "energy_above_hull_meV_per_atom": 92, "cohesive_energy_eV_per_atom": 3.79, "band_gap_eV": 1.87, "gap_is_direct": true, "least_direct_gap_eV": 1.87, "density_g_per_cm3": 4.32, "volume_Å3_per_atom": 32.99, "magnetic_order": "antiferromagnetic", "kind_of_order_is_decided_in_this_method": false, "net_moment_μB_per_formula_unit": 0.0, "formation_energy_with_spin_orbit_eV_per_atom": -1.668, "band_gap_with_spin_orbit_eV": 1.73, "dimensions_of_bonding": 3, "is_polar": false, "nearest_neighbours_Å": {"Np–Cl": 2.75, "Sn–Cl": 2.83, "Tl–Cl": 3.17}, "neighbours": {"Tl": "6 Cl at 3.17 Å [TlCl₆ octahedron, angles 84 to 96°]", "Np": "6 Cl at 2.75 Å [NpCl₆ octahedron, angles 82 to 94°]", "Sn": "6 Cl at 2.83 Å [SnCl₆ octahedron, angles 79 to 94°]", "Cl": "1 Np at 2.75 Å, 1 Sn at 2.83 Å and 1 Tl at 3.17 Å"}, "lowest_mixture_of_other_formulas": [{"formula": "NpCl3", "space_group": "P6_3/m", "share_of_atoms": 0.444, "formation_energy_eV_per_atom": -2.533, "structure_is_from": "the Materials Project"}, {"formula": "TlSn2Cl5", "space_group": "I4/mcm", "share_of_atoms": 0.356, "formation_energy_eV_per_atom": -1.239, "structure_is_by_analogy": true}, {"formula": "Tl3SnCl5", "space_group": "P4_1", "share_of_atoms": 0.2, "formation_energy_eV_per_atom": -1.229, "structure_is_by_analogy": true}], "energy_above_that_mixture_meV_per_atom": 92}, "structure": {"cell": {"a": 7.363, "c": 12.649}, "sites": [["Tl", "2b", 0, 0, 0], ["Np", "2c", "1/3", "2/3", 0.25], ["Sn", "2d", "2/3", "1/3", 0.25], ["Cl", "12i", 0.0086, 0.3719, 0.1297]], "relaxed_in": "r²SCAN+rVV10", "before_relaxation": {"source": "a calculated one from the Alexandria database", "space_group": "P-31c", "cell": {"a": 7.403, "c": 13.484}, "sites": [["Tl", "2b", 0, 0, 0], ["Np", "2c", "1/3", "2/3", 0.25], ["Sn", "2d", "2/3", "1/3", 0.25], ["Cl", "12i", 0.0125, 0.3723, 0.1371]]}}, "notes_on_the_results": {"notes": ["Through its 6 Cl, Tl shares corners with 6 Np and 6 Sn. Through its 6 Cl, Np shares edges with 3 Sn, and corners with 6 Tl. Through its 6 Cl, Sn shares edges with 3 Np, and corners with 6 Tl.", "The formation energy is relative to hcp Tl, α-Np, grey Sn and Cl₂ molecules.", "The magnetic order is undecided, since the states that were compared may fill their orbitals differently.", "In its magnetic order, a distortion strains the crystal by up to 0.7% and shifts atoms by up to 0.04 Å, which is averaged out in the structure that is given.", "Its band edges weren't searched for again with spin–orbit coupling, so its gap with that may be too wide."]}, "run_times": {"relaxation_and_ground_state": ["The learned potential PET-OMat, first guess at the structure, which DFT may not use (18 atoms): 9 s on 4 vCPUs (Intel Xeon).", "r²SCAN+rVV10 single point (18 atoms, 18 k-points, spin-polarised): 2.4 min on 4 vCPUs (Intel Xeon).", "r²SCAN+rVV10 single point, 7 runs (spin-polarised, light settings): from 33 s to 2.7 min (both of those: 36 atoms, 16 k-points) on 16 vCPUs, summing to 8.5 min.", "r²SCAN+rVV10 relaxation, 4 runs (spin-polarised): from 81 s (18 atoms, 18 k-points, 10 steps) to 24 min (36 atoms, 45 k-points, 2 steps) on 16 vCPUs, summing to 34 min.", "r²SCAN+rVV10 single point with band energies, 3 runs (36 atoms, spin-polarised): from 5.1 min (8 k-points, bands at 10 k-points) to 30 min (45 k-points, bands at 78 k-points) on 16 vCPUs (Intel Xeon), summing to 44 min.", "r²SCAN+rVV10+SOC single point with band energies, with its SCF unconverged, 2 runs (36 atoms, 8 k-points, bands at 10 k-points): 76 min to 2.0 h each on 16 vCPUs (Intel Xeon).", "r²SCAN+rVV10+SOC single point with band energies (36 atoms, 8 k-points, bands at 10 k-points): 86 min on 32 vCPUs (Intel Xeon).", "Together these used 121 vCPU-hours."]}}